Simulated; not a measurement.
{"formula": "Y3Cr2N6", "space_group": "C2/m", "property": "magnetic ground state among collinear orders", "method": {"name": "r²SCAN", "program": "dft", "known_error": "On metals of V to Ni other than oxides and halides in our tests, it told rightly whether a magnet has a net moment or is an antiferromagnet in 82 of 96, made strong magnets' net moments 14% too large on average, and gave moments to 13 of 22 that have no magnetic order. Its competing phases and elements may have used any of our builds. Put on one zero, their energies agreed within 0.13 meV per atom in nine of ten, but about one magnetic run in fifty ended in another state."}, "notes": ["The moments are spins alone, and a site's is that within a sphere whose radius is about 0.4 of its atom's shortest bond.", "A label such as N2 counts that element's sites, in the structure's order.", "The crystal's structure is within 0.1 Å of space group Immm.", "Plain r²SCAN's moments in the antiferromagnetic metals that we tested were about right where the measured ones are large, but 1 to 2 μB too high where those are about 2 μB or less. Plain r²SCAN also gives moments, small or large, to many metals that have no magnetic order."], "caution": "Some of these results are doubtful; see the notes after them.", "values": {"magnetic_order": "antiferromagnetic", "kind_of_order_is_decided_in_this_method": true, "net_moment_μB_per_formula_unit": 0.0, "site_moments_μB": {"Cr": [1.04, -1.04], "N2": [0.05, -0.05], "N1": [0.12, -0.12]}, "list_of_orders": [{"order": "parallel spins", "energy_meV_per_magnetic_atom": 0}, {"order": "the ground state's order (spins opposed in half of the Cr–Cr pairs at 3.75 Å, all at 3.89 Å and half at 6.09 Å)", "energy_meV_per_magnetic_atom": 2.0}, {"order": "spins opposed in none of the Cr–Cr pairs at 3.75 Å, none at 3.89 Å and all at 6.09 Å", "energy_meV_per_magnetic_atom": 7.7}, {"order": "spins opposed in all of the Cr–Cr pairs at 3.75 Å, all at 3.89 Å and half at 6.09 Å", "energy_meV_per_magnetic_atom": 10.3}]}, "structure": {"cell": {"a": 19.123, "b": 3.612, "c": 3.894, "beta": 101.66}, "sites": [["Y", "2a", 0, 0, 0], ["Y", "4i", 0.1783, 0, 0.1812], ["Cr", "4i", 0.3971, 0, 0.3949], ["N", "4i", 0.08, 0, 0.5775], ["N", "4i", 0.3019, 0, 0.3072], ["N", "4i", 0.4108, 0, 0.9138]], "relaxed_in": "r²SCAN", "starting_structure": "a calculated one from the Alexandria database"}, "ground_state": {"method": "r²SCAN", "program": "dft", "energy_above_hull_meV_per_atom": 140}, "notes_on_the_results": {"notes": ["By their coarse meshes of k-points, the list's energies can be several meV off.", "The crystal's relaxation began in space group I4/mmm with 11 atoms in the primitive cell, and didn't keep that symmetry.", "Spins are parallel out to 3.61 Å, and opposed in all of the Cr–Cr pairs at 3.85 Å and in all at 3.89 Å. The pairs that N bridges at over 140° are Cr–N–Cr at 3.61 Å (153°), all parallel; and Cr–N–Cr at 3.89 Å (165°), all opposed.", "This is the lowest state found from 19 collinear starts. The list's distances and energies, per Cr, are from rougher runs with fewer k-points, on the structure relaxed from parallel spins. With the two compared states relaxed and with the full k-points, this state lies 14.0 meV per Cr below parallel spins. The list leaves out further states, from +10.4 up.", "This order ends lower than in the list, after a relaxation that strains the crystal by up to 3.8% and shifts atoms by up to 0.09 Å."]}}